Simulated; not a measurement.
{"formula": "BiSbS3", "space_group": "Pnma", "property": "Raman spectrum", "method": {"name": "harmonic modes at Γ, from force constants by displacements in r²SCAN+rVV10, and Born charges and Raman tensors by perturbation theory in r²SCAN, with Placzek's formula for a powder's areas at 532 nm and 300 K, off resonance", "program": "The DFT code, with our own scripts for the modes, their symmetries and their areas", "known_error": "In our tests on 40 insulators, half of 110 measured Raman lines were met within 1.4%, and nine in ten within 7%; the line of largest area was the one that is measured strongest in 8 of 10 crystals (whose spectra we took from memory), and no efficiency was set against a measured one."}, "notes": ["Strongest means of largest area. Widths aren't calculated, and a narrow line may stand taller.", "Only a few kinds of bond are examined in naming a mode's motion, so it may also stretch others.", "The vibrations are calculated without spin–orbit coupling, which can shift them with such heavy atoms.", "The remaining notes are on the crystal's structure and ground state.", "Without spin–orbit coupling, the gap in r²SCAN+rVV10 of a compound of Pb, Bi or Po can be far wider than the real one, as it is in PbTe and Bi₂Te₃.", "With spin–orbit coupling a gap in r²SCAN+rVV10 is usually too narrow, so it needn't be nearer the real one than the gap without."], "caution": "Some of these results are doubtful; see the notes after them.", "structure": {"cell": {"a": 11.317, "b": 3.932, "c": 11.14}, "sites": [["Bi", "4c", 0.0083, 0.25, 0.1695], ["Sb", "4c", 0.3481, 0.25, 0.9595], ["S", "4c", 0.0501, 0.25, 0.624], ["S", "4c", 0.2069, 0.25, 0.3097], ["S", "4c", 0.3775, 0.25, 0.56]], "relaxed_in": "r²SCAN+rVV10", "starting_structure": "a calculated one from the Materials Project"}, "values": {"lines_allowed_by_symmetry": 30, "strongest_line_cm-1": 261, "strongest_line_percent_of_area": 36, "strongest_line_efficiency_1e-9_per_cm_per_sr": 21000, "total_efficiency_1e-9_per_cm_per_sr": 60000, "lines": [{"frequency_cm-1": 28, "symmetry": "B1g", "area_percent_of_strongest": null, "kinetic_energy_and_motion": "Sb 97%"}, {"frequency_cm-1": 31, "symmetry": "B3g", "area_percent_of_strongest": null, "kinetic_energy_and_motion": "Sb 97%"}, {"frequency_cm-1": 42, "symmetry": "B2g", "area_percent_of_strongest": null, "kinetic_energy_and_motion": "Bi 60%, Sb 32%"}, {"frequency_cm-1": 45, "symmetry": "Ag", "area_percent_of_strongest": null, "kinetic_energy_and_motion": "Bi 83%"}, {"frequency_cm-1": 53, "symmetry": "B1g", "area_percent_of_strongest": 1, "kinetic_energy_and_motion": "Bi 94%"}, {"frequency_cm-1": 53, "symmetry": "B3g", "area_percent_of_strongest": 14, "kinetic_energy_and_motion": "Bi 94%"}, {"frequency_cm-1": 68, "symmetry": "Ag", "area_percent_of_strongest": 11, "kinetic_energy_and_motion": "Sb 46%, Bi 41%"}, {"frequency_cm-1": 89, "symmetry": "B2g", "area_percent_of_strongest": 4, "kinetic_energy_and_motion": "Bi 53%, Sb 33%"}, {"frequency_cm-1": 94, "symmetry": "Ag", "area_percent_of_strongest": "<1", "kinetic_energy_and_motion": "Sb 54%, Bi 35%"}, {"frequency_cm-1": 103, "symmetry": "B2g", "area_percent_of_strongest": "<1", "kinetic_energy_and_motion": "Bi 71%, Sb 22%"}, {"frequency_cm-1": 111, "symmetry": "B2g", "area_percent_of_strongest": 1, "kinetic_energy_and_motion": "Sb 79%, S 19%"}, {"frequency_cm-1": 115, "symmetry": "Ag", "area_percent_of_strongest": 21, "kinetic_energy_and_motion": "Sb 54%, Bi 28%, S 18%"}, {"frequency_cm-1": 178, "symmetry": "Ag", "area_percent_of_strongest": 15, "kinetic_energy_and_motion": "S 95%; stretches Sb–S"}, {"frequency_cm-1": 179, "symmetry": "B1g", "area_percent_of_strongest": "<1", "kinetic_energy_and_motion": "S 100%; stretches Sb–S"}, {"frequency_cm-1": 179, "symmetry": "B2g", "area_percent_of_strongest": 1, "kinetic_energy_and_motion": "S 96%; stretches Sb–S"}, {"frequency_cm-1": 185, "symmetry": "B3g", "area_percent_of_strongest": 2, "kinetic_energy_and_motion": "S 100%; stretches Sb–S"}, {"frequency_cm-1": 189, "symmetry": "Ag", "area_percent_of_strongest": 6, "kinetic_energy_and_motion": "S 95%"}, {"frequency_cm-1": 195, "symmetry": "B2g", "area_percent_of_strongest": "<1", "kinetic_energy_and_motion": "S 95%"}, {"frequency_cm-1": 197, "symmetry": "B3g", "area_percent_of_strongest": 27, "kinetic_energy_and_motion": "S 95%; stretches Sb–S"}, {"frequency_cm-1": 201, "symmetry": "B1g", "area_percent_of_strongest": 1, "kinetic_energy_and_motion": "S 95%; stretches Sb–S"}, {"frequency_cm-1": 234, "symmetry": "B1g", "area_percent_of_strongest": 10, "kinetic_energy_and_motion": "S 97%"}, {"frequency_cm-1": 236, "symmetry": "B3g", "area_percent_of_strongest": 4, "kinetic_energy_and_motion": "S 96%"}, {"frequency_cm-1": 243, "symmetry": "Ag", "area_percent_of_strongest": 3, "kinetic_energy_and_motion": "S 94%"}, {"frequency_cm-1": 252, "symmetry": "B2g", "area_percent_of_strongest": 2, "kinetic_energy_and_motion": "S 90%; stretches Sb–S"}, {"frequency_cm-1": 261, "symmetry": "Ag", "area_percent_of_strongest": 100, "kinetic_energy_and_motion": "S 88%"}, {"frequency_cm-1": 267, "symmetry": "B2g", "area_percent_of_strongest": 2, "kinetic_energy_and_motion": "S 94%"}, {"frequency_cm-1": 274, "symmetry": "Ag", "area_percent_of_strongest": 18, "kinetic_energy_and_motion": "S 94%; stretches Sb–S"}, {"frequency_cm-1": 289, "symmetry": "B2g", "area_percent_of_strongest": 7, "kinetic_energy_and_motion": "S 91%"}, {"frequency_cm-1": 308, "symmetry": "Ag", "area_percent_of_strongest": 26, "kinetic_energy_and_motion": "S 87%; stretches Sb–S"}, {"frequency_cm-1": 311, "symmetry": "B2g", "area_percent_of_strongest": 1, "kinetic_energy_and_motion": "S 85%; stretches Sb–S"}], "optical_modes_by_where_symmetry_allows_them": {"Raman": "10Ag + 5B1g + 10B2g + 5B3g", "infrared": "9B1u + 4B2u + 9B3u", "neither Raman nor infrared": "5Au"}, "mean_electronic_permittivity": 11.59}, "ground_state": {"method": "r²SCAN+rVV10", "program": "dft", "energy_above_hull_meV_per_atom": 2, "magnetic_order": "none"}, "notes_on_the_results": {"notes": ["Its lines under 50 cm⁻¹ aren't counted among the strongest, in the shares or in the efficiencies. They lie close to the laser's own line, and their areas go nearly as the inverse square of an unsure frequency. As calculated, and in percent of the strongest line above 50 cm⁻¹, those areas are 2 at 28, 143 at 31, under 1 at 42 and 13 at 45 cm⁻¹.", "In the vibration at 261 cm⁻¹, with the largest move of an atom taken as 0.1 Å, the first-order changes of length include −0.02 to +0.06 Å for Sb–S (2.47 to 2.92 Å long, and changing most at 2.65) and −0.01 to +0.07 Å for Bi–S (2.65 to 3.10 Å long, and changing most at 2.65).", "For the three strongest lines above 50 cm⁻¹, the sites with at least 15% of the kinetic energy are: S3 (58%) and S2 (26%) in the Ag line at 261 cm⁻¹; S2 (58%), S1 (22%) and S3 (15%) in the B3g line at 197 cm⁻¹; S1 (79%) in the Ag line at 308 cm⁻¹. An element's sites are numbered in the structure's order.", "With a least direct gap of only 1.44 eV in r²SCAN+rVV10, the Raman strengths are rough, and in our test a gap of 1.2 eV gave ZnO the wrong strongest line. They grow fast as a gap narrows, so any error in the gap shows in them, and a laser of 2.33 eV that is near the real gap, or above it, gives other strengths, by resonance.", "A separate calculation of its harmonic spectrum, by frozen waves, found no imaginary mode at its own wavevectors."]}, "run_times": {"this_property": ["r²SCAN+rVV10 finite-difference Γ-point phonons with their ground state, 2 runs (20 atoms): 10 s (48 k-points) and 22 s (216 k-points) on one H100 GPU.", "r²SCAN DFPT permittivity and Born charges with their ground state (20 atoms, 48 k-points, further k-points of its own for the field's response): 5.0 min on 4 vCPUs (Intel Xeon Platinum 8259CL).", "r²SCAN DFPT Raman tensors and χ⁽²⁾ with their ground state (20 atoms, 24 k-points, 81-point k-mesh for the density and further k-points of its own for the field's response): 5.7 min on 16 vCPUs (AMD EPYC).", "Together these used 1.9 vCPU-hours and 32 s of an H100."]}}